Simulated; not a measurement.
{"formula": "Fe2Pt2Cu3", "space_group": "C2/m", "property": "magnetocrystalline anisotropy and orbital moments", "method": {"name": "r²SCAN with spin–orbit coupling, in the projected form, by second variation, summed by tetrahedra", "program": "dft", "known_error": "On 20 ferromagnetic metals in our tests, given their measured structures and orders, it had the measured easy direction for 16 and the anisotropy constant within a factor of two for 10, but another order can reverse its sign. r²SCAN has no unique form for spins that can tilt. On 60 random magnets with small cells, in the DFT code but with smearing, older PAW data and coarser k-meshes, the spin–orbit part in its multicollinear form, which we trust less, differed from the projected form's by a median of 21%, and had the other sign for 6. In the projected form, second variation came within 10% of self-consistent runs for 56 of the 58 of those that had both."}, "notes": ["The anisotropy field is 2K/M, the magnetic hardness is √(K/μ₀M²), and the bound on the energy product is for a coercivity as large as that field.", "With so heavy an element, second variation can be a third off a self-consistent result.", "The anisotropy is for 0 K, and includes the dipolar energy. We haven't tested the orbital moments against measurements.", "An element's sites are numbered as they come in the structure.", "The remaining notes are on the crystal's structure and ground state.", "r²SCAN puts the magnetic metals Cr, Fe and Co too low in energy beside many of their compounds, so one that has been made can seem unstable, most of all where that element is among its competing phases.", "r²SCAN can give a metal moments that are too large, or that the real one lacks, and can choose the wrong order."], "values": {"anisotropy_constant_MJ_per_m3": 1.99, "anisotropy_energy_meV_per_magnetic_atom": 0.56, "easy_axis": "b", "hard_axis": "[0.85 0 1]", "direction_is_clear_of_the_k_point_error": true, "anisotropy_field_T": 5.7, "magnetic_hardness_parameter": 1.8, "bound_on_the_energy_product_kJ_per_m3": 154, "spin_magnetisation_T": 0.88, "orbital_moments_μB": {"spins along b": {"Fe": 0.053, "Pt": 0.09, "Cu1": -0.004}, "spins along [−0.60 0 1]": {"Fe": 0.043, "Pt": 0.083, "Cu1": -0.001}}}, "structure": {"cell": {"a": 8.243, "b": 3.686, "c": 6.023, "beta": 97.47}, "sites": [["Fe", "4i", 0.1427, 0, 0.4218], ["Pt", "4i", 0.4253, 0, 0.2816], ["Cu", "2a", 0, 0, 0], ["Cu", "4i", 0.2884, 0, 0.8654]], "relaxed_in": "r²SCAN", "starting_structure": "a calculated one from the Alexandria database"}, "ground_state": {"method": "r²SCAN", "program": "dft", "energy_above_hull_meV_per_atom": 54, "magnetic_order": "ferromagnetic"}, "notes_on_the_results": {"notes": ["Spin–orbit coupling is added to the collinear state by second variation. In r²SCAN the spin moments within atomic spheres are Fe 3.18, Pt 0.30, Cu1 0.04, Cu2 0.04 μB.", "The easiest direction is b. Spins along [−0.60 0 1] cost 0.56 meV per magnetic atom more, and along [0.85 0 1], the hardest, 1.65. The barrier between the first two is K = 1.99 MJ/m³, to within about 0.09 from the k-points and how they are summed.", "In meV per magnetic atom, the energy along [−0.60 0 1] less that along b is made of +0.53 from spin–orbit coupling in second variation with smearing, +0.00 from removing the smearing and +0.03 from the dipolar fields between the atoms (without a sample's shape). Half the change in each element's spin–orbit energy is Fe +0.32, Pt +0.13, Cu +0.00. That splits what two elements cause together equally between them, and would add up to the first part if second order were exact.", "Orbital moments are means over a site's atoms, projected on orthogonalised (Löwdin) atomic orbitals, in second variation, and positive where parallel to the atom's spin.", "The dipolar part is summed over the spin density of the run without spin–orbit coupling. It leaves out each atom's field on itself, taking an atom to be all the points that lie nearest to it.", "In its projected form, r²SCAN sees the spin density only along the direction that is being tested, so a tilt of the spins away from that direction has no exchange field.", "The finest k-mesh has 12,960 points. The directions' energies are summed on it by tetrahedra, which have no smearing but converge more slowly with the k-mesh. The density, the spin and orbital moments and the elements' shares have a Gaussian smearing of 0.1 eV. The PAW data and the cutoff, of 627 eV, are the defaults of the DFT code."]}, "run_times": {"this_property": ["r²SCAN single point (7 atoms, 480 k-points, spin-polarised): 28 s on 8 vCPUs (Intel Xeon).", "NumPy and SciPy, dipolar sum over the spin density: 3 s on 8 vCPUs (Intel Xeon).", "r²SCAN single point with force-theorem magnetic anisotropy, continued from the converged state, 2 runs (7 atoms, 480 k-points, spin-polarised): 4.7 min (3,840-point k-mesh for the non-self-consistent bands) and 10 min (12,960-point k-mesh for the non-self-consistent bands) on 8 vCPUs (Intel Xeon).", "Together these used 2.1 vCPU-hours."]}}